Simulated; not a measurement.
{"material": "amorphous Si₈₈N₁₂ at 2.424 g/cm³", "nominal_atomic_percent": {"N": 12.0, "Si": 88.0}, "how_its_cells_were_made": "Learned potentials (NEPs) cooled 6 melts of about 100 atoms (starting temperature 2500 to 3200 K) at 20 to 330 K/ps, at the stated density. Of several coolings of each, the amorphous one of lowest energy was annealed by the learned potential PET-MAD. The amorphous ones were 5 from NEP89 and 1 from the NEP fitted to PBEsol. VASP, in r²SCAN+rVV10 without spin, then relaxed each glass's atoms at 0 K. Springs hindered gas molecules from forming while it was hot. The density is an input. So fast a quench leaves far more dangling bonds than a real film has, and the composition may really crystallise or unmix.", "cell": "Number 6 of 6. One cell's values scatter about the glass's.", "atoms_in_the_cell": {"N": 12, "Si": 88}, "structure": {"method": "A learned potential's quench, last relaxed in r²SCAN+rVV10 by our DFT code.", "cubic_cell_side_angstrom": 12.183, "positions_angstrom": {"N": [[4.53, 7.76, 10.48], [11.29, 0.62, 6.72], [4.3, 0.18, 7.79], [5.89, 3.81, 2.06], [2.74, 8.92, 9.25], [9.25, 11.12, 11.0], [11.44, 3.49, 2.89], [11.59, 6.95, 3.34], [6.1, 10.87, 6.13], [1.84, 0.13, 6.36], [5.4, 9.88, 8.68], [3.33, 10.03, 6.71]], "Si": [[10.87, 11.55, 11.51], [7.79, 11.95, 11.48], [1.47, 5.89, 9.18], [8.71, 11.75, 8.04], [2.85, 11.77, 3.41], [10.2, 5.36, 9.57], [8.88, 3.57, 7.53], [1.22, 8.97, 1.5], [5.85, 2.04, 2.08], [1.12, 5.91, 6.87], [10.85, 6.48, 1.78], [3.21, 5.85, 2.16], [3.3, 6.67, 6.36], [7.32, 0.85, 9.45], [8.83, 8.77, 5.23], [3.71, 0.72, 10.93], [0.1, 10.9, 9.76], [8.98, 9.62, 10.01], [7.58, 10.1, 6.68], [2.22, 3.9, 10.08], [5.09, 1.17, 8.99], [2.62, 8.64, 7.54], [4.55, 4.2, 0.98], [3.78, 3.03, 5.19], [10.49, 10.34, 4.92], [0.83, 3.6, 12.01], [2.27, 10.83, 5.56], [3.94, 1.78, 0.77], [4.7, 8.73, 2.75], [0.37, 9.45, 5.39], [11.22, 1.8, 12.06], [11.0, 0.08, 8.38], [2.07, 7.08, 0.41], [4.59, 1.12, 3.99], [11.81, 6.77, 10.32], [9.78, 0.07, 6.05], [0.04, 4.16, 4.33], [5.79, 4.23, 5.32], [2.29, 4.13, 3.61], [6.73, 6.7, 8.45], [8.26, 1.04, 4.62], [0.02, 8.11, 7.28], [6.3, 11.85, 4.66], [2.66, 0.76, 7.73], [8.5, 4.63, 11.04], [0.18, 5.85, 0.16], [2.7, 3.05, 7.47], [6.38, 7.07, 2.14], [2.81, 7.43, 10.28], [5.24, 3.55, 8.78], [4.31, 9.38, 9.92], [6.98, 9.04, 8.57], [7.9, 1.35, 1.0], [10.13, 7.23, 6.43], [4.8, 10.79, 7.3], [4.4, 4.46, 10.78], [8.82, 5.9, 7.82], [10.83, 6.0, 4.62], [1.62, 0.48, 9.79], [10.98, 11.22, 2.9], [6.5, 10.29, 2.83], [7.51, 3.24, 9.37], [5.18, 5.48, 7.2], [5.6, 6.43, 10.5], [11.43, 1.87, 2.29], [3.17, 10.18, 1.65], [4.29, 10.76, 11.8], [7.2, 6.4, 12.12], [11.28, 8.85, 9.41], [2.24, 2.99, 1.59], [11.37, 9.97, 1.01], [8.05, 8.54, 3.06], [0.82, 8.0, 3.6], [3.22, 7.34, 4.02], [9.64, 8.44, 1.36], [8.71, 4.85, 3.99], [0.5, 1.09, 5.82], [0.51, 3.45, 6.55], [9.4, 0.74, 2.64], [11.78, 1.81, 9.75], [11.11, 3.53, 8.33], [6.45, 5.04, 3.23], [0.62, 0.46, 3.49], [6.51, 10.35, 0.4], [10.02, 4.32, 2.21], [7.94, 3.19, 5.45], [8.04, 8.54, 11.87], [9.29, 3.1, 0.36]]}}, "density": {"method": "It's an input.", "g_per_cm3": 2.42}, "pressure": {"method": "The static pressure at that density, in r²SCAN+rVV10 by our DFT code.", "known_error": "It was within 1.5 GPa of VASP's in 19 films. It depends on the quench, and isn't a prediction of a deposited film's stress.", "gpa": 0.8}, "thermal_conductivity": {"method": "Calculated by the harmonic theory of Allen and Feldman, in r²SCAN+rVV10 without spin, by our plane-wave PAW DFT code. That relaxed the cell's atoms again at its volume, to 0.003 eV/Å, and found its force constants by perturbation theory, at 500 eV and the k-point (¼, ¼, ¼). They were interpolated to 4×4×4 wavevectors. The long-ranged forces of the Born charges are left out in this cell, where the filled and empty levels at that k-point, which may be a defect's, lie within 0.5 eV, and the levels there are smeared by 0.05 eV. A mode's diffusivity sums its couplings to the others by the heat flux, and we gave that sum's delta function a Gaussian's standard deviation of 1.2 meV, which is four spacings of the lower half of the modes. The modes have Bose–Einstein statistics, and the structure is frozen at every temperature. Anharmonicity, the long free paths of sound waves, any electrons' heat and a film's interfaces are left out.", "known_error": "It failed its check, and can read far too low. For 17 films of silicon nitride, silicon and carbon at room temperature, it gave a median 0.7 of the measured value, and 0.4 to 1.0 for eight in ten. It told them apart no better than one constant does. Hydrogenated silicon came out at a third of the measured value, and a bulk diamond-like carbon at under a tenth. Three carbon films read 0.8 to 1.5 at room temperature, and 0.4 to 0.9 at 100 K.", "cautions": ["Some of these results are doubtful; see the notes after them."], "at_300_k_w_per_m_k": 0.786, "along_x_y_and_z_at_300_k_w_per_m_k": [0.802, 0.736, 0.82], "by_temperature_w_per_m_k": {"100 K": 0.46, "150 K": 0.614, "200 K": 0.701, "250 K": 0.753, "300 K": 0.786, "400 K": 0.822, "500 K": 0.84, "600 K": 0.85}, "notes_on_the_results": {"cautions": ["In this cell, halving or doubling the Gaussian changes the value at 100 K by 13%."]}}, "run_times": ["r²SCAN+rVV10 relaxation, perturbation theory and Allen–Feldman sums in our DFT code (100 atoms): 719 s on 16 vCPUs (AMD EPYC)."]}